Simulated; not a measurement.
{"formula": "Ba5In4Te4S7", "space_group": "Imm2", "property": "an insulator's band gap by Slater's half-occupation idea, a semilocal stand-in for GW", "method": {"name": "the DFT-1/2 method, starting from the crystal as relaxed in r²SCAN+rVV10", "program": "VASP 6.6.1; Quantum ESPRESSO 7.5 for the free atoms' tabulated potentials", "run_in": "PBEsol-1/2", "in_general": "Ferreira, Marques and Teles's method (2008) adds to PBEsol the change in an atom's potential on losing half an electron, cut off to give the widest gap. It is self-consistent, without spin–orbit coupling. Against Tran and Blaha's measured gaps (2017), ours average 0.3 eV too wide for 32 semiconductors (at worst 1.0), and too narrow for five wide-gap oxides (0.5), seven wide-gap halides (1.0), and copper(I) oxide and halides (0.9). Quantum ESPRESSO's atomic code gives that change in the potential, and VASP the levels. Our own scripts trim the change, add it to the PAW data, choose the shells and radii, and find the band edges.", "caveats": ["Its base functional and its rule for d shells were kept here partly because the alternatives overshot measured gaps further, and this crystal may have been among those compared."]}, "values": {"band_gap_in_PBEsol-1/2_in_eV": 2.19, "excess_of_the_least_direct_gap_over_the_band_gap_in_PBEsol-1/2_in_eV": 0}, "structure": {"cell": {"a": 4.391, "b": 39.104, "c": 7.361}, "sites": [["Ba", "2a", 0, 0, 0], ["Ba", "4d", 0, 0.1134, 0.1506], ["Ba", "4d", 0, 0.1846, 0.6505], ["In", "4d", 0, 0.302, 0.6298], ["In", "4d", 0, 0.4458, 0.0092], ["Te", "4d", 0, 0.0893, 0.6524], ["Te", "4d", 0, 0.2407, 0.0633], ["S", "2b", 0, 0.5, 0.1831], ["S", "4d", 0, 0.3418, 0.8835], ["S", "4d", 0, 0.3474, 0.3977], ["S", "4d", 0, 0.4476, 0.6744]], "relaxed_in": "r²SCAN+rVV10", "starting_structure": "a measured one from the Crystallography Open Database"}, "notes_on_the_results": {"notes": ["Band gap in PBEsol-1/2, by VASP, on the structure that r²SCAN+rVV10 gave: 2.19 eV, direct, at Γ.", "In plain PBEsol, the valence top's projection on the atoms' orbitals is 69% Te p and 22% S p. S 3p held at least a quarter of the top at a later stage, once another shell had been corrected. Half an electron was taken from each of Te 5p and S 3p.", "The radii were scanned on a coarser k-mesh, where plain PBEsol gives a gap of 1.15 eV. Each shell was scanned with the other kept shells corrected. With Te 5p's potential cut off at 1.90, 2.22 and 2.60 Å, the gap is 2.04, 2.19 and 2.04 eV, against 1.39 without it, so 2.22 Å was taken. With S 3p's potential cut off at 1.57, 1.84 and 2.15 Å, the gap is 2.12, 2.19 and 2.12 eV, against 1.25 without it, so 1.84 Å was taken.", "With the correction, the projection is 77% Te p and 18% S p at the valence top, and 47% In s, 15% Te p and 14% Te s at the conduction bottom.", "Band gap in r²SCAN+rVV10 itself, by our DFT code in the ground state: 1.66 eV, direct, at Γ."]}, "run_times": {"this_calculation": ["VASP, PBEsol-1/2 ground state and band-edge search, with the coarser runs that choose the correction (20 atoms, 36 k-points): 22 min on 16 vCPUs (Intel Xeon)."]}}